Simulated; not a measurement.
{"formula": "Ba3P2", "space_group": "I-42d", "property": "surface energy and band edges", "of": {"face": "(1 0 1)", "terminations": ["Ba, with BaP at 1.34 Å beneath it as cut", "Ba, with P at 0.20 Å and BaP at 1.34 Å beneath it as cut"]}, "method": {"name": "r²SCAN+rVV10 on a slab", "program": "dft"}, "notes": ["The cut isn't flat, but goes round some atoms.", "The cut breaks 11.9 Ba–P (3.18 to 3.59 Å) bonds per nm², for the two new faces together.", "The slab's two sides differ, so its energy and stress are their means, and any pair of numbers is in the order of the terminations.", "The slab is bare and stoichiometric. A learned potential (PET-OMat) chose its cut."], "caution": "Some of these results are doubtful; see the notes after them.", "values": {"mean_surface_energy_J_per_m2": null, "ionisation_energy_eV": null, "electron_affinity_eV": null}, "structure": {"cell": {"a": 9.775, "c": 29.275}, "sites": [["Ba", "16e", 0.0633, 0.1862, 0.0653], ["Ba", "16e", 0.0692, 0.188, 0.3909], ["Ba", "16e", 0.0851, 0.1622, 0.7319], ["P", "8c", 0, 0, 0.1652], ["P", "8d", 0.3783, 0.25, 0.125], ["P", "16e", 0.138, 0.2399, 0.2885]], "relaxed_in": "r²SCAN+rVV10", "starting_structure": "a calculated one from the Materials Project", "slab": {"atoms": 120, "thickness_A": 27.8, "surface_cell": {"a": 9.77, "b": 16.19, "gamma": 107.6}}}, "ground_state": {"method": "r²SCAN+rVV10", "program": "dft", "energy_above_hull_meV_per_atom": 0, "magnetic_order": "none"}, "notes_on_the_results": {"notes": ["As cut, the slab has an electric field inside, from a polar cut or from charge that passes between its sides, and it wasn't relaxed. Another termination of this face needn't have one. Such a field tilts a slab's levels, and makes its energy depend on its thickness. So its figures are unreliable, and none is given as a value.", "The remaining notes are on the crystal's structure and ground state.", "Learned potentials relaxed some other structures of this formula and put them higher, and DFT didn't calculate them, so one may still be lower.", "In r²SCAN+rVV10, a gap as narrow as this crystal's is often half the real one, or less."], "on_the_method": {"known_error": "None applies, since it gives no value."}}, "run_times": {"this_property": ["The learned potential PET-OMat, first guess at the structure, which DFT may not use (40 atoms): 11 s on 4 vCPUs (AMD EPYC).", "The learned potential PET-OMat, screening and relaxations of candidate slabs, 3 runs (at most 128 atoms): from 54 s (1 face) to 6.4 min (12 faces) on 16 vCPUs (AMD EPYC), summing to 8.8 min.", "r²SCAN+rVV10 relaxation in a fixed cell, 10 runs (cell with vacuum): from 35 s (40 atoms, 9 k-points, 6 steps) to 14 min (120 atoms, 12 k-points, 11 steps) on 16 vCPUs, summing to 41 min.", "r²SCAN+rVV10 single point, 24 runs: from 10 s (40 atoms, 4 k-points, cell with vacuum) to 18 min (120 atoms, 24 k-points, cell with vacuum) on 16 vCPUs, summing to 98 min.", "r²SCAN+rVV10 single point with band energies, 6 runs: from 11 s (40 atoms, 16 k-points, bands at 1 k-point) to 14 min (120 atoms, 24 k-points, bands at 14 k-points, cell with vacuum) on 16 vCPUs (AMD EPYC), summing to 42 min.", "HSE06 single point (40 atoms, 9 k-points): 49 s on 32 vCPUs (Intel Xeon).", "HSE06 single point, 3 runs (cell with vacuum): from 72 s (40 atoms, 4 k-points) to 7.4 min (80 atoms, 4 k-points) on 16 vCPUs (AMD EPYC), summing to 12 min.", "Together these used 54 vCPU-hours.", "These runs were for 6 cuts of its faces together."]}}